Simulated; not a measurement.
{"formula": "CuInHfS4", "space_group": "Imma", "property": "point defect", "of": {"defect": "Nb on Hf's site"}, "method": {"name": "HSE06 supercell at one k-point, with the atoms held where r²SCAN left them after a search in PBEsol, and corrected for its size", "program": "VASP 6.6.1, with our DFT code for the band gap and the permittivities, and pydefect 0.10.1 for the correction"}, "notes": ["Charges from +1 to −3 were calculated, in a supercell of 56 atoms whose images lie 10.4 Å apart. There, at one mean-value k-point, away from Γ, VASP relaxed 20 defect structures with PBEsol, and then, with r²SCAN, the best at each charge that the defect held. A relaxation stops, often at its first step in the second functional, once it is predicted to gain under 4 meV more in the first or 8 meV in the second, and that gain is counted. One that runs out of steps may have up to 50 meV left. The size correction (after Kumagai and Oba) uses a static permittivity of 16 to 31 by axis, from our DFT code's perturbation theory with r²SCAN. That functional gives this crystal a direct gap of only 0.54 eV, so the permittivity is a rough one, from a coarse k-mesh that avoids the points of high symmetry.", "Where Nb has a partly filled d or f shell, its levels are less sure, since its structures and spins come from semilocal functionals, and a hybrid too can misplace such a shell.", "Each charge's spin was chosen at a k-point that splits degenerate levels, and in PBEsol unless another came close there, so a higher one may be the true one. Only the nearest neighbours are listed, so longer bonds may be left out.", "The remaining notes are on the crystal's structure and ground state.", "r²SCAN puts Cu's and Ag's filled d levels too high, so such a compound's gap is typically 0.6 to 1.1 eV too narrow, and can close."], "values": {"host_band_gap_eV": 1.3, "stable_charges": [1, 0, -1], "transition_levels": [{"charges": "+1/0", "above_valence_band_eV": 0.61, "below_conduction_band_eV": 0.69}, {"charges": "0/-1", "above_valence_band_eV": 1.13, "below_conduction_band_eV": 0.17}]}, "structure": {"cell": {"a": 7.321, "b": 7.398, "c": 10.643}, "sites": [["Cu", "4e", 0, 0.25, 0.6203], ["In", "4a", 0, 0, 0], ["Hf", "4c", 0.25, 0.25, 0.25], ["S", "8h", 0, 0.0093, 0.2546], ["S", "8i", 0.2469, 0.25, 0.0085]], "relaxed_in": "r²SCAN", "starting_structure": "a calculated one from the Alexandria database"}, "ground_state": {"method": "r²SCAN", "program": "our DFT code", "energy_above_hull_meV_per_atom": 26, "magnetic_order": "none"}, "notes_on_the_results": {"notes": ["VASP then ran HSE06 on four of the defect's structures and on the perfect cell, with the atoms held. Those are the states that were stable in r²SCAN or might become so, with any other spin that lay lowest in PBEsol but that neither of the two could hold, and the hybrid hasn't tested any other charge. The valence-band top is the perfect cell's highest level, moved by r²SCAN's step from its k-point to the true top, and the gap of 1.3 eV is HSE06's by our DFT code. These values leave out spin–orbit coupling, which hardly changes the ground state's gap.", "As the Fermi level rises through the gap, the defect's charge goes from +1 to 0, then −1. (+1/0) lies 0.61 eV above the valence-band top and 0.69 eV below the conduction-band bottom. (0/−1) lies 1.13 eV above the valence-band top and 0.17 eV below the conduction-band bottom.", "Counting from the valence-band top, the study from r²SCAN's energies, in the same gap, has (+1/0) at 0.88 eV; (0/−1) at 1.26 eV.", "At a charge of +1, it has 6 S at 2.51 Å, where Hf had 6 S at 2.56 Å. At a charge of 0, with one unpaired electron and 85% of the atoms' spin on one Nb, it has 6 S at 2.54 Å, where Hf had 6 S at 2.56 Å. At a charge of −1, with two unpaired electrons and 81% of the atoms' spin on one Nb, it has 6 S at 2.55 to 2.58 Å, where Hf had 6 S at 2.56 Å."], "on_the_method": {"known_error": "Twenty donors' levels were 0.13 eV from measured ones on average, but the eight deeper than 0.1 eV were 0.3 off and the worst 1.2."}}, "run_times": {"this_property": ["Our DFT code, r²SCAN single point (14 atoms, 45 k-points): 16 s on 4 vCPUs (Intel Xeon).", "Our DFT code, HSE06 single point (14 atoms, 4×4×4 k-mesh): 1.7 min on 16 vCPUs (Intel Xeon).", "Our DFT code, r²SCAN single point with band energies (14 atoms, 4×4×4 k-mesh, bands at 4 k-points): 14 s on 4 vCPUs (Intel Xeon).", "Our DFT code, r²SCAN DFPT permittivity and Born charges with their ground state (14 atoms, 3×3×3 k-mesh): 4.8 min on 16 vCPUs (Intel Xeon).", "Our DFT code, r²SCAN DFPT Γ-point phonons with their ground state (14 atoms, 3×3×3 k-mesh): 13 min on 16 vCPUs (Intel Xeon).", "pydefect, finite-size charge corrections, 27 runs: 1 to 3 s each on 4 vCPUs, summing to 62 s.", "Its runs, timed or not, include those on the perfect crystal, and the semilocal search for the defect's structures."]}}